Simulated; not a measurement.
{"formula": "La2Rh3Sn5", "space_group": "Ibam", "property": "surface energy and work function", "of": {"face": "(1 1 0)", "termination": "half a plane of Rh, with Sn at 0.63 Å beneath it as cut"}, "method": {"name": "r²SCAN on a slab", "program": "dft", "known_error": "In our r²SCAN tests on four faces of Fe and Ni, work functions were 0.25 to 1.0 eV too low, and Fe's mean surface energy matched measurement; other magnets' are untested."}, "notes": ["The slab was started in the crystal's magnetic order, and no other was tried at the face.", "The surface stress is rough: in our test on one face of a metal, it went from 0.8 to 1.9 N/m with the mesh and the thickness.", "The cut leaves half of one plane on each side, and a face that ends in a whole plane can have very different values.", "The cut breaks 11.0 La–Sn (3.53 to 3.54 Å), 11.0 Rh–Sn (2.67 to 2.90 Å), 7.3 Sn–Sn (2.98 Å), 3.7 La–Rh (3.33 Å) and 1.8 Rh–Rh (3.23 Å) bonds per nm², for the two new faces together.", "The slab is bare and stoichiometric. A learned potential (PET-OMat) chose its cut and starting positions, from which r²SCAN relaxed it. A reconstruction may have been missed, and no other thickness was tried.", "The values leave out spin–orbit coupling."], "caution": "Some of these results are doubtful; see the notes after them.", "structure": {"cell": {"a": 10.927, "b": 12.909, "c": 6.456}, "sites": [["La", "8j", 0.2295, 0.3579, 0], ["Rh", "4a", 0, 0, 0.25], ["Rh", "8j", 0.1075, 0.6399, 0], ["Sn", "4b", 0.5, 0, 0.25], ["Sn", "8g", 0, 0.225, 0.25], ["Sn", "8j", 0.1642, 0.0891, 0]], "relaxed_in": "r²SCAN", "starting_structure": "a measured one from the Crystallography Open Database", "slab": {"atoms": 80, "thickness_A": 16.7, "surface_cell": {"a": 9.05, "b": 12.86, "gamma": 110.2}}}, "values": {"surface_energy_J_per_m2": 1.15, "work_function_eV": 3.97, "tensile_surface_stress_averaged_over_directions_N_per_m": 0.4, "outer_atoms_move_out_from_slab_middle_A": {"Rh": {"least": -0.93, "greatest": -0.8}}}, "ground_state": {"method": "r²SCAN", "program": "dft", "energy_above_hull_meV_per_atom": 0, "magnetic_order": "antiferromagnetic", "kind_of_order_is_decided_in_this_method": false}, "notes_on_the_results": {"notes": ["Relaxing forms new La–Rh bonds of 2.65 Å in place of severed ones.", "It moves Rh atoms by up to 1.5 Å, so the values are of a face that has rearranged, and may no longer end as it was cut.", "Another cut of this face gives 1.14 J/m², as the mean of its two sides.", "Another cut of this face gives 1.2 J/m², as the mean of its two sides.", "The remaining notes are on the crystal's structure and ground state.", "Learned potentials relaxed some other structures of this formula and put them higher, and DFT didn't calculate them, so one may still be lower.", "The magnetic order is undecided, since the lowest states are too close to rank with confidence. DFT often gives a metal weak moments that the real one lacks, so this one's may not be real."]}, "run_times": {"this_property": ["The learned potential PET-OMat, first guess at the structure, which DFT may not use (40 atoms): 12 s on 4 vCPUs (Intel Xeon).", "The learned potential PET-OMat, screening and relaxations of candidate slabs, 3 runs (at most 96 atoms): from 78 s (1 face) to 3.5 min (7 faces) on 16 vCPUs (AMD EPYC), summing to 7.2 min.", "r²SCAN relaxation in a fixed cell, 7 runs (spin-polarised, cell with vacuum): from 5.4 min (80 atoms, 8 k-points, 6 steps) to 16 min (80 atoms, 12 k-points, 8 steps) on 16 vCPUs, summing to 58 min.", "r²SCAN single point, 9 runs: from 3.2 min (40 atoms, 216 k-points, spin-polarised) to 16 min (80 atoms, 30 k-points, spin-polarised, cell with vacuum) on 16 vCPUs, summing to 66 min.", "r²SCAN single point (80 atoms, 120 k-points, spin-polarised): 3.9 min on 32 vCPUs (AMD EPYC).", "Together these used 37 vCPU-hours.", "These runs were for 5 cuts of its faces together."]}}